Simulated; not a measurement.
{"formula": "Rb3MnH5", "space_group": "I4/mcm", "property": "lattice thermal conductivity", "of": {"temperature_K": 600}, "method": {"name": "the phonons' Boltzmann equation with three-phonon, four-phonon and isotope scattering but none by spins, and wave-like tunnelling between branches, on forces from r²SCAN", "program": "The DFT code, phono3py 4.13 and FourPhonon 1.3, with our own scripts for the force constants", "known_error": "In our tests near 300 K, some in PBEsol, crystals that were too anharmonic for this method or had imaginary modes came out at 0.3 to 4 times the measured value."}, "notes": ["The crystal is taken as perfectly ordered, and any mixing of its elements on one kind of site, as in a solid solution, would usually lower the conductivity, and greatly if their masses differ widely.", "The forces are those of the antiferromagnetic state that was calculated, at 0 K. Heat that the spins carry is left out, and so is their scattering of phonons. That scattering would lower the lattice's part, above all where the spins are disordered. In our test at 300 K, MnF₂, MnO and MnTe, and NiO and Fe₂O₃ with a U, came out at 0.7 to 1.4 times their measured conductivities, but Cr₂O₃ at 3.4 times.", "An element's sites are numbered in the order in which the structure lists them.", "Wavevectors q are in the reciprocal axes of the conventional cell.", "The remaining notes are on the crystal's structure and ground state.", "r²SCAN can choose the wrong magnetic order, or give one to a crystal that really has none."], "caution": "Some of these results are doubtful; see the notes after them.", "structure": {"cell": {"a": 7.91, "c": 12.045}, "sites": [["Rb", "4a", 0, 0, 0.25], ["Rb", "8h", 0.1814, 0.6814, 0], ["Mn", "4b", 0, 0.5, 0.25], ["H", "4c", 0, 0, 0], ["H", "16l", 0.125, 0.625, 0.3393]], "relaxed_in": "r²SCAN", "starting_structure": "a calculated one from the Materials Project"}, "values": {"conductivity_W_per_m_K": null}, "ground_state": {"method": "r²SCAN", "program": "dft", "energy_above_hull_meV_per_atom": 0, "magnetic_order": "antiferromagnetic"}, "notes_on_the_results": {"notes": ["The conductivity isn't settled, since in displacements as large as thermal motion's at 600 K the cubic forces are 44.1% of the harmonic ones, and we trust force constants of the lattice at rest only up to 30%. The fitted force constants give no imaginary phonon.", "Its phonons' widths are on average 50.1% of their frequencies, counting none as over 100%, where we trust this perturbation theory only up to 8%. Without four-phonon scattering, whose calculated rates are unsure once they are so high, the mean width would be 22.5%. The solution itself came to 0.54 W/(m K), as a mean over directions. That and the figures below may be far off, and count as no values. In our tests, crystals that were too anharmonic mostly came out at 0.4 to 0.9 times their measured conductivities, but CuI at 4 times. The force constants were fitted to the forces in 66 randomly displaced supercells, with Born charges found by perturbation theory with PBEsol+U, on the crystal as relaxed in that, with a U of 3.9 eV on Mn.", "By direction, the solution came to 0.52 W/(m K) in the plane of a and b, and 0.58 along c.", "The heat capacity is 1.72 MJ/(m³ K). In displacements as large as classical thermal motion's, the cubic forces are 44% of the harmonic ones. The strongest bonds set that figure, which says little of a loosely held atom. Over all the modes, most of which carry little heat, the phonons' widths are on average 50.1% of their frequencies, and would be 22.5% without four-phonon scattering. Four-phonon collisions make 36% of the scattering of those that carry the heat.", "Half of the heat is carried by phonons below 30 cm⁻¹, and nine tenths below 82, in a spectrum that reaches 1412 and whose widest gap runs from 716 to 1348. Half is carried by free paths of over 2.3 nm, in modes that hold 0.97% of the heat capacity. Half is carried by phonons that are faster than 1.7 km/s, and half by those that live longer than 1.5 ps. These medians follow whichever modes still carry the heat, so more scattering can raise them.", "By frequency, in steps of 50 cm⁻¹ from zero, the shares of the heat are 68, 25, 2, 0, 0 and 1%, with 4% above 300. By branch, counted from the lowest at each wavevector, the first 6 carry 26, 24, 15, 1, 2 and 0%, and the other 48 together 31%.", "These are the 8 modes with the largest shares of the heat on this mesh of 490 wavevectors, each with its number of equivalent wavevectors, its frequency, speed and lifetime, and their joint share: branch 2 at q = (1/7, 0, 0), ×4, 12 cm⁻¹, 2.0 km/s, 9.4 ps, 4.1%; branch 3 at q = (1/7, 0, 0), ×4, 17 cm⁻¹, 2.8 km/s, 4.8 ps, 4.1%; branch 1 at q = (1/7, 0, 0), ×4, 11 cm⁻¹, 1.9 km/s, 10 ps, 3.9%; branch 2 at q = (1/7, 0, 1/5), ×8, 16 cm⁻¹, 1.9 km/s, 5.5 ps, 3.5%; branch 1 at q = (1/7, 0, 1/5), ×8, 14 cm⁻¹, 1.6 km/s, 5.7 ps, 2.7%; branch 3 at q = (1/7, 1/7, 0), ×4, 25 cm⁻¹, 2.9 km/s, 3.5 ps, 2.6%; branch 3 at q = (1/7, 0, 1/5), ×8, 26 cm⁻¹, 3.1 km/s, 1.5 ps, 2.4%; branch 2 at q = (0, 0, 1/5), ×2, 11 cm⁻¹, 2.0 km/s, 12 ps, 2.4%. The modes nearest Γ also stand for the longer waves that the mesh misses, so their shares, and those of the lowest frequencies, depend on the mesh. The four-phonon rates are sampled at random, so the lifetime and share of a mode that is scattered mostly that way can be far off.", "It would be 25% higher without four-phonon scattering, the same with one isotope of each element, and the same by relaxation times. Tunnelling between modes gives 70% of it, or 0.38 W/(m K), which is left out of the shares of the heat above. Our own correction for the longest sound waves, which phono3py's mesh samples poorly, gives 4% of the conductivity. In grains of 100 nm, whose walls scatter every phonon, it is 0.53 W/(m K), or 98% as much. That includes 0.38 W/(m K) of tunnelling, which was calculated again with the walls' scattering added to the modes' widths. Of the heat in those grains, tunnelling aside, half is carried below 32 cm⁻¹ and nine tenths below 84, and the lowest three branches carry 63%. With tunnelling, the conductivity within such a grain is 0.51 W/(m K) along a, 0.51 along b and 0.57 along c. Tunnelling isn't calculated again for the mean values without four-phonon scattering and with one isotope of each element, but is held at 0.38 W/(m K).", "By the fitted force constants, the lowest optical mode at Γ is 38 cm⁻¹, with 94% of its kinetic energy on Rb (48% on Rb1 and 46% on Rb2); and the lowest mode of the waves that double the cell, at q = (1/2, 0, 1/2), is 36 cm⁻¹, with 89% of its kinetic energy on Rb (45% on Rb2 and 44% on Rb1) and 10% on Mn. Under 40 cm⁻¹ the fit can be off by tens of cm⁻¹, and can hide a weak instability. A mode can be low because its atoms are heavy, so these shares needn't show which atom is held most loosely.", "At 600 K its phonons are strongly damped. Heat then also shifts their frequencies, which is left out, and can change the value by a third or more. The widths and the four-phonon share may be too high, and the conductivity too low, since the crystal has stiff bonds, with phonons up to 1412 cm⁻¹, and where such bonds swing, as in a molecular ion, this method can overstate four-phonon scattering. Hydrogen's zero-point motion is large, and its effect on the force constants is left out. In our test, r²SCAN gave LiH 1.5 times its measured conductivity, and NaH 3 times a pressed pellet's.", "A separate calculation of its harmonic spectrum, by frozen waves, found no imaginary mode at its own wavevectors.", "The remaining notes are on the crystal's structure and ground state.", "Without a U, the gap in r²SCAN of a compound with moments on an open d shell can be several times too narrow."]}, "run_times": {"this_property": ["Drawing of randomly displaced supercells: 2 s on 4 vCPUs (AMD EPYC).", "r²SCAN single point, 70 runs (spin-polarised): from 10 s (54 atoms, 4 k-points) to 66 s (90 atoms, 12 k-points) on 16 vCPUs (AMD EPYC), summing to 28 min.", "PBEsol+U single point, 2 runs (18 atoms, spin-polarised): 10 s (3×3×3 k-mesh) and 17 s (5×5×5 k-mesh) on 4 vCPUs (AMD EPYC).", "PBEsol+U relaxation (18 atoms, 3×3×3 k-mesh, spin-polarised, 6 steps): 20 s on 4 vCPUs (AMD EPYC).", "PBEsol+U single point with band energies (18 atoms, 5×5×5 k-mesh, bands at 29 k-points, spin-polarised): 15 s on 16 vCPUs (AMD EPYC).", "PBEsol+U single point with band energies (18 atoms, 5×5×5 k-mesh, bands at 10 k-points, spin-polarised): 21 s on 4 vCPUs (AMD EPYC).", "PBEsol+U DFPT permittivity and Born charges with their ground state (18 atoms, 75 k-points, further k-points of its own for the field's response, spin-polarised): 26 s on 16 vCPUs (AMD EPYC).", "phono3py and FourPhonon, phonon Boltzmann transport with three-phonon scattering and randomly sampled four-phonon processes, after a fit of force constants to given forces (18 atoms, 490 three-phonon q-points): 2.8 min on 16 vCPUs (AMD EPYC).", "Together these used 8.4 vCPU-hours."]}}